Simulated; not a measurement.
{"formula": "Sc8NiGa2", "space_group": "C2/m", "property": "electric field gradients and quadrupole couplings", "method": {"name": "r²SCAN", "program": "our DFT code", "known_error": "In our tests on 74 crystals, none a known magnet or with a U, 83 quadrupole couplings lay typically 10% from the measured ones, but small ones can be far off, and in four salts with nearly degenerate d orbitals Fe's Mössbauer splittings were mostly 1.6 to 3 times too large."}, "notes": ["The gradients are for atoms at rest. Vzz is the tensor's principal value of largest size. A coupling is the size of eQVzz/h, for the isotope's tabulated quadrupole moment Q (Stone, IAEA, INDC(NDS)-0833, 2021). A site's number counts its element's sites in the structure's order.", "The gradient at Ni is less sure than the known error says. In our repeats of gradients over 0.3 × 10²¹ V/m² that passed our other checks, our DFT code's and VASP's sizes differed by over a quarter at 17 of 48 sites of Ni and 12 of 44 of Ir, against 4% of all others.", "The gradients are those of the magnetic state, whose order, uneven filling of the orbitals or slight distortion can give a site a gradient or an asymmetry that the structure's symmetry forbids. Where it makes a site's atoms differ, the largest is given. An NQR line leaves out the hyperfine field of that order, which would split it.", "The remaining notes are on the crystal's structure and ground state.", "r²SCAN can give a metal moments that are too large, or that the real one lacks, and can choose the wrong order."], "caution": "Some of these results are doubtful; see the notes after them.", "values": {"sites": {"Sc1": {"Vzz_1e21_V_per_m2": 2.25, "asymmetry": 0.32, "isotope": "45Sc", "quadrupole_coupling_size_MHz": 11.9, "highest_NQR_line_MHz": 2.53}, "Sc2": {"Vzz_1e21_V_per_m2": -2.7, "asymmetry": 0.17, "isotope": "45Sc", "quadrupole_coupling_size_MHz": 14.3, "highest_NQR_line_MHz": 3.06}, "Sc3": {"Vzz_1e21_V_per_m2": -1.64, "asymmetry": 0.75, "isotope": "45Sc", "quadrupole_coupling_size_MHz": 8.74, "highest_NQR_line_MHz": 1.76}, "Sc4": {"Vzz_1e21_V_per_m2": 1.78, "asymmetry": 0.48, "isotope": "45Sc", "quadrupole_coupling_size_MHz": 9.47, "highest_NQR_line_MHz": 1.98}, "Ni": {"Vzz_1e21_V_per_m2": 2.19, "asymmetry": 0.31, "isotope": "61Ni", "quadrupole_coupling_size_MHz": 8.59, "highest_NQR_line_MHz": 4.36}, "Ga": {"Vzz_1e21_V_per_m2": 4.07, "asymmetry": 0.32, "Vzz_axis": "at 50° to its shortest bond (to Sc)", "isotope": "69Ga", "quadrupole_coupling_size_MHz": 16.8, "highest_NQR_line_MHz": 8.55}}}, "structure": {"cell": {"a": 17.046, "b": 4.584, "c": 6.106, "beta": 104.74}, "sites": [["Sc", "4i", 0.0897, 0, 0.4579], ["Sc", "4i", 0.1512, 0, 0.982], ["Sc", "4i", 0.2893, 0, 0.6854], ["Sc", "4i", 0.4784, 0, 0.2158], ["Ni", "2a", 0, 0, 0], ["Ga", "4i", 0.3166, 0, 0.2528]], "relaxed_in": "r²SCAN", "starting_structure": "a calculated one from the Alexandria database"}, "ground_state": {"method": "r²SCAN", "program": "our DFT code", "energy_above_hull_meV_per_atom": 86, "magnetic_order": "antiferromagnetic"}, "notes_on_the_results": {"notes": ["By Löwdin's projections, Ga's p orbital along the axis of Vzz holds 0.98 electrons, and the two across it 1.04 each on average. These counts move charge from anions to cations, so they compare only between sites with like neighbours, and to about 0.03 electron. In our tests an imbalance of under 0.2 electron followed the gradient poorly.", "At Sc1, Sc2, Sc3, Sc4 and Ni, a coarser mesh of k-points may change the gradient by up to a quarter, or by 0.04 × 10²¹ V/m² where it is small.", "The remaining notes are on the crystal's structure and ground state.", "Against the structure on which the magnetic orders were first compared, the lowest one's relaxation strains the crystal by up to 1.3% and shifts atoms by up to 0.06 Å."]}, "run_times": {"this_property": ["Our DFT code, r²SCAN single point with electric field gradients, 2 runs (22 atoms, spin-polarised): 1.9 min (196 k-points) and 5.0 min (420 k-points) on 16 vCPUs (AMD EPYC).", "Our DFT code, r²SCAN single point (22 atoms, 196 k-points, spin-polarised): 2.8 min on 16 vCPUs (AMD EPYC).", "Together these used 2.6 vCPU-hours."]}}